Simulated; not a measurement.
{"formula": "RhCu2", "space_group": "P-3m1", "property": "surface energy and work function", "of": {"face": "(1 0 -1 0)", "termination": "half a plane of Rh, with Cu at 0.76 Å beneath it as cut"}, "method": {"name": "r²SCAN on a slab", "program": "dft", "known_error": "In our r²SCAN tests on four faces of Fe and Ni, work functions were 0.25 to 1.0 eV too low, and Fe's mean surface energy matched measurement; other magnets' are untested."}, "notes": ["The slab was started in the crystal's magnetic order, and no other was tried at the face.", "The surface stress is rough: in our test on one face of a metal, it went from 0.8 to 1.9 N/m with the mesh and the thickness.", "The cut leaves half of one plane on each side, and a face that ends in a whole plane can have very different values.", "The cut breaks 30.4 Cu–Cu (2.51 to 2.62 Å), 18.3 Rh–Cu (2.62 Å) and 12.2 Rh–Rh (2.62 Å) bonds per nm², for the two new faces together.", "The slab is bare and stoichiometric. A learned potential (PET-OMat) chose its cut and starting positions, from which r²SCAN relaxed it. A reconstruction may have been missed, and no other thickness was tried."], "caution": "The crystal's structure or ground state is in some doubt; see the notes after the results.", "structure": {"cell": {"a": 2.617, "c": 6.279}, "sites": [["Rh", "1a", 0, 0, 0], ["Cu", "2d", "1/3", "2/3", 0.3408]], "relaxed_in": "r²SCAN", "starting_structure": "a calculated one from the Alexandria database", "slab": {"atoms": 30, "thickness_A": 11.3, "surface_cell": {"a": 2.62, "b": 12.56, "gamma": 90.0}}}, "values": {"surface_energy_J_per_m2": 2.03, "work_function_eV": 4.72, "tensile_surface_stress_averaged_over_directions_N_per_m": 1.2, "outer_atoms_move_out_from_slab_middle_A": {"Rh": -0.14}}, "ground_state": {"method": "r²SCAN", "program": "dft", "energy_above_hull_meV_per_atom": 34, "magnetic_order": "antiferromagnetic", "kind_of_order_is_decided_in_this_method": false}, "notes_on_the_results": {"notes": ["Another cut of this face gives 2.0 J/m².", "The remaining notes are on the crystal's structure and ground state.", "The magnetic order is undecided, since the lowest states are too close to rank with confidence. DFT often gives a metal weak moments that the real one lacks, so this one's may not be real."]}, "run_times": {"this_property": ["The learned potential PET-OMat, first guess at the structure, which DFT may not use (6 atoms): 11 s on 4 vCPUs (AMD EPYC).", "The learned potential PET-OMat, screening and relaxations of candidate slabs, 3 runs (at most 96 atoms): from 17 s (1 face) to 2.4 min (13 faces) on 16 vCPUs (AMD EPYC), summing to 3.5 min.", "r²SCAN relaxation in a fixed cell, 4 runs (spin-polarised, cell with vacuum, 4 steps): from 6 s (6 atoms, 196 k-points) to 76 s (30 atoms, 42 k-points) on 16 vCPUs, summing to 3.2 min.", "r²SCAN single point (6 atoms, 441 k-points, spin-polarised, cell with vacuum): 44 s on 4 vCPUs (Intel Xeon).", "r²SCAN single point, 6 runs (spin-polarised): from 11 s (6 atoms, 2,646 k-points) to 1.7 min (6 atoms, 3,045 k-points) on 16 vCPUs, summing to 5.9 min.", "Together these used 3.4 vCPU-hours.", "These runs were for 4 cuts of its faces together."]}}